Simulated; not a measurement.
{"formula": "Zr3MnRh2", "space_group": "P4/mmm", "property": "magnetocrystalline anisotropy and orbital moments", "method": {"name": "r²SCAN with spin–orbit coupling, in the projected form, by second variation, summed by tetrahedra", "program": "dft", "known_error": "On 20 ferromagnetic metals in our tests, given their measured structures and orders, it had the measured easy direction for 16 and the anisotropy constant within a factor of two for 10, but another order can reverse its sign. r²SCAN has no unique form for spins that can tilt. On 60 random magnets with small cells, in the DFT code but with smearing, older PAW data and coarser k-meshes, the spin–orbit part in its multicollinear form, which we trust less, differed from the projected form's by a median of 21%, and had the other sign for 6. In the projected form, second variation came within 10% of self-consistent runs for 56 of the 58 of those that had both."}, "notes": ["The anisotropy is for 0 K, and includes the dipolar energy. We haven't tested the orbital moments against measurements.", "An element's sites are numbered as they come in the structure.", "The remaining notes are on the crystal's structure and ground state.", "r²SCAN can give a metal moments that are too large, or that the real one lacks, and can choose the wrong order."], "values": {"anisotropy_constant_MJ_per_m3": 0.2, "anisotropy_energy_meV_per_magnetic_atom": 0.13, "easy_axis": "c", "direction_is_clear_of_the_k_point_error": true, "orbital_moments_μB": {"spins along c": {"Zr2": -0.014, "Mn": 0.001, "Rh": 0.002}, "spins along a": {"Zr2": -0.013, "Mn": 0.005, "Rh": 0.007}}}, "structure": {"cell": {"a": 3.269, "c": 10.107}, "sites": [["Zr", "1a", 0, 0, 0], ["Zr", "2g", 0, 0, 0.3269], ["Mn", "1d", 0.5, 0.5, 0.5], ["Rh", "2h", 0.5, 0.5, 0.1566]], "relaxed_in": "r²SCAN", "starting_structure": "a calculated one from the Alexandria database"}, "ground_state": {"method": "r²SCAN", "program": "dft", "energy_above_hull_meV_per_atom": 59, "magnetic_order": "antiferromagnetic"}, "notes_on_the_results": {"notes": ["In the calculated order, spins are parallel out to 9.81 Å, and opposed in all of the Mn–Mn pairs at 10.11 Å and in none at 10.34 Å. The real crystal's pattern can be another.", "Spin–orbit coupling is added to the collinear state by second variation. In r²SCAN the spin moments within atomic spheres are Zr2 ±0.43, Mn ±3.51, Rh ±0.04 μB. The magnetic atoms are taken to be those of Mn.", "The easy axis is c. Spins at right angles to it, along a, cost 0.132 meV per magnetic atom more, so K = 0.196 MJ/m³, to within about 0.011 from the k-points and how they are summed.", "In meV per magnetic atom, the energy along a less that along c is made of +0.214 from spin–orbit coupling in second variation with smearing, +0.004 from removing the smearing and −0.086 from the dipolar fields between the atoms (without a sample's shape). Half the change in each element's spin–orbit energy is Zr +0.201, Mn +0.023, Rh −0.016. That splits what two elements cause together equally between them, and would add up to the first part if second order were exact.", "Orbital moments are means over a site's atoms, projected on orthogonalised (Löwdin) atomic orbitals, in second variation, and positive where parallel to the atom's spin.", "The dipolar part is summed over the spin density of the run without spin–orbit coupling. It leaves out each atom's field on itself, taking an atom to be all the points that lie nearest to it. With touching spheres as the atoms, it would be −0.085 meV per magnetic atom, in place of −0.086.", "In its projected form, r²SCAN sees the spin density only along the direction that is being tested, so a tilt of the spins away from that direction has no exchange field.", "The finest k-mesh has 1,568 points. The directions' energies are summed on it by tetrahedra, which have no smearing but converge more slowly with the k-mesh. The density, the spin and orbital moments and the elements' shares have a Gaussian smearing of 0.1 eV. The PAW data and the cutoff, of 528 eV, are the defaults of the DFT code."]}, "run_times": {"this_property": ["r²SCAN single point (12 atoms, 196 k-points, spin-polarised): 29 s on 4 vCPUs (Intel Xeon).", "NumPy and SciPy, dipolar sum over the spin density: 5 s on 4 vCPUs (Intel Xeon).", "r²SCAN single point with force-theorem magnetic anisotropy, continued from the converged state, 2 runs (12 atoms, 196 k-points, spin-polarised): 85 s and 4.1 min (1,568-point k-mesh for the non-self-consistent bands) on 4 vCPUs (Intel Xeon).", "Together these used 24 vCPU-minutes."]}}